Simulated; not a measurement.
{"formula": "ZnBeF4", "space_group": "I-4", "property": "electric field gradients and quadrupole couplings", "method": {"name": "r²SCAN", "program": "dft", "known_error": "In our tests on 74 crystals, 83 quadrupole couplings of various elements lay typically 10% from the measured ones, and within 25% four times in five, though small ones can be far off."}, "notes": ["The gradients are for atoms at rest. Vzz is the tensor's principal value of largest size. A coupling is the size of eQVzz/h, for the isotope's tabulated quadrupole moment Q (Stone, IAEA, INDC(NDS)-0833, 2021).", "The remaining notes are on the crystal's structure and ground state.", "The gap of a halide in r²SCAN is typically 25 to 35% too narrow, by our tests."], "structure": {"cell": {"a": 5.044, "c": 7.61}, "sites": [["Zn", "2a", 0, 0, 0], ["Be", "2c", 0, 0.5, 0.25], ["F", "8g", 0.1356, 0.2861, 0.1353]], "relaxed_in": "r²SCAN", "starting_structure": "a calculated one from the Alexandria database"}, "values": {"sites": {"Zn": {"Vzz_1e21_V_per_m2": 1.24, "asymmetry": 0.0, "Vzz_axis": "along c", "isotope": "67Zn", "quadrupole_coupling_size_MHz": 3.65, "highest_NQR_line_MHz": 1.1}, "Be": {"Vzz_1e21_V_per_m2": 0.008, "asymmetry": 0.0, "isotope": "9Be", "quadrupole_coupling_size_MHz": 0.0099, "highest_NQR_line_MHz": 0.0049}, "F": {"Vzz_1e21_V_per_m2": 9.82, "asymmetry": 0.35}}}, "ground_state": {"method": "r²SCAN", "program": "dft", "energy_above_hull_meV_per_atom": 98, "magnetic_order": "none"}, "run_times": {"this_property": ["r²SCAN single point with electric field gradients (6 atoms, 432 k-points): 11 s on 4 vCPUs (Intel Xeon)."]}}